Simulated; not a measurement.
{"formula": "BaMn2Sb2", "space_group": "I4/mmm", "property": "sound speeds, the Debye temperature, and rough estimates of the thermal conductivity", "method": {"name": "Christoffel's equation for sound, starting from the crystal as relaxed in r²SCAN", "program": "VASP 6.6.1", "run_in": "r²SCAN", "by_quantity": ["Debye temperature, longitudinal speed of sound, transverse speed of sound: r²SCAN, from the elastic constants"], "in_general": "The elastic constants, from strained cells in the ground state's own method, give the speeds and the Debye temperature. Cahill's model gives the conductivity of a glass, and Slack's formula a rough one for the crystal, with no scattering calculated and the anharmonicity guessed from Poisson's ratio. In our test on 51 measured crystals, with r²SCAN's elastic constants, Slack's was typically off by a factor of 2.6, either way. The ground state's own program gives the stresses. Our own scripts fit the elastic constants to them, and apply the published formulas."}, "structure": {"cell": {"a": 4.428, "c": 14.391}, "sites": [["Ba", "2a", 0, 0, 0], ["Mn", "4d", 0, 0.5, 0.25], ["Sb", "4e", 0, 0, 0.3635]], "relaxed_in": "r²SCAN", "starting_structure": "a calculated one from the Materials Project"}, "values": {"longitudinal_sound_speed_of_a_polycrystal_in_km/s": 3.4, "shear_sound_speed_of_a_polycrystal_in_km/s": 1.88, "Debye_mean_of_the_sound_speeds_in_km/s": 2.07, "highest_sound_speed_in_any_direction_in_km/s": 3.76, "lowest_sound_speed_in_any_direction_in_km/s": 1.72, "acoustic_impedance_of_a_polycrystal_in_MRayl": 19.6, "Debye_temperature_from_the_elastic_constants_in_K": 203, "least_lattice_thermal_conductivity_at_300_K_by_Cahill's_model_in_W/(m_K)": 0.42, "lattice_thermal_conductivity_at_300_K_by_Slack's_formula_in_W/(m_K)": 3.2}, "notes_on_the_results": {"notes": ["Sound, from the elastic constants by VASP's r²SCAN: in a polycrystal 3.40 km/s lengthwise and 1.88 in shear, from a bulk modulus of 39.6 GPa, a shear modulus of 20.3 GPa and a density of 5.78 g/cm³. Its acoustic impedance is 19.6 MRayl.", "The three waves' speeds in km/s are 3.76, 1.90 and 1.72 along a; 3.14, 1.72 and 1.72 along c. Over all directions they range from 1.72 to 3.76.", "Debye temperature: 203 K, from a mean speed of 2.07 km/s, which is over the single crystal's directions and weights the slowest waves most.", "Cahill's model gives 0.42 W/(m K) at 300 K for the conductivity that its lattice would have as a glass, which is roughly the least that it could have.", "Slack's formula gives 3.2 W/(m K) at 300 K, for 5 atoms in the primitive cell and a Grüneisen parameter of 1.66, which is only guessed from Poisson's ratio, 0.28. No scattering of phonons was calculated."]}, "run_times": {"this_calculation": ["The learned potential PET-OMat, finite-difference Hessian to precondition DFT's relaxation, 5 runs (5 atoms): 9 to 11 s each on 4 vCPUs (AMD EPYC), summing to 50 s.", "VASP, r²SCAN relaxation in a fixed cell for the elastic constants, 5 runs (5 atoms, 400 k-points, spin-polarised): from 9.9 min (3 steps) to 31 min (6 steps) on 16 vCPUs, summing to 96 min.", "Together these used 26 vCPU-hours."]}}